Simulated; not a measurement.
{"formula": "Ba5SrAu5", "space_group": "C2/m", "property": "Mössbauer parameters", "of": {"nucleus": "197Au"}, "method": {"name": "r²SCAN", "program": "dft", "known_error": "Those of linear gold(I) were 11 to 38% too small, and those of square-planar gold(III) up to 1.9 mm/s off, most of all where the measured one is near zero."}, "notes": ["Spin–orbit coupling is left out, which can move the gradients at and beside Au. In our tests it moved some heavy elements' by next to nothing, and Bi's in Bi₂Se₃ by over half.", "The line was fitted to shifts from −1.47 to +2.45 mm/s, so one outside that range may be further off."], "caution": "Some of these results are doubtful; see the notes after them.", "values": {"sites": {"Au1": {"isomer_shift_mm_per_s": null, "quadrupole_splitting_mm_per_s": -0.72, "Vzz_1e21_V_per_m2": -6.71, "asymmetry": 0.2, "Vzz_axis": "along b (towards a neighbouring Sr)"}, "Au2": {"isomer_shift_mm_per_s": null, "quadrupole_splitting_mm_per_s": -0.43, "Vzz_1e21_V_per_m2": -4.02, "asymmetry": 0.3, "Vzz_axis": "along its bonds to Ba and Sr"}, "Au3": {"isomer_shift_mm_per_s": null, "quadrupole_splitting_mm_per_s": -0.49, "Vzz_1e21_V_per_m2": -4.57, "asymmetry": 0.23, "Vzz_axis": "along its bonds to Ba and Sr"}}}, "structure": {"cell": {"a": 14.807, "b": 6.574, "c": 9.35, "beta": 108.52}, "sites": [["Ba", "2a", 0, 0, 0], ["Ba", "4i", 0.3261, 0, 0.1719], ["Ba", "4i", 0.3292, 0, 0.6566], ["Sr", "2c", 0, 0, 0.5], ["Au", "2d", 0, 0.5, 0.5], ["Au", "4i", 0.1592, 0, 0.334], ["Au", "4i", 0.1634, 0, 0.8278]], "relaxed_in": "r²SCAN", "starting_structure": "a calculated one from the Alexandria database"}, "ground_state": {"method": "r²SCAN", "program": "dft", "energy_above_hull_meV_per_atom": 35, "magnetic_order": "none"}, "notes_on_the_results": {"notes": ["The parameters are for atoms at rest. Velocities are for the γ ray of 77.3 keV. The splitting has the sign of eQVzz, for the ground level's tabulated quadrupole moment Q of +547 mb (Stone, IAEA, INDC(NDS)-0833, 2021). A site's number counts its element's sites in the structure's order.", "At Au1 the isomer shift comes out as +8.57 mm/s.", "At Au1, a coarser mesh of k-points changes the quadrupole splitting by 0.04 mm/s.", "At Au2 the isomer shift comes out as +8.75 mm/s.", "At Au3 the isomer shift comes out as +8.62 mm/s.", "At Au3, a coarser mesh of k-points changes the quadrupole splitting by 0.05 mm/s.", "By Löwdin's projections in the DFT code, Au1's d orbitals hold 9.74 electrons, and dxy + dx²−y² − (dxz + dyz)/2 − dz² is −0.01, with z along the axis of Vzz; Au2's d orbitals hold 9.71 electrons, and dxy + dx²−y² − (dxz + dyz)/2 − dz² is −0.01, with z along the axis of Vzz; Au3's d orbitals hold 9.73 electrons, and dxy + dx²−y² − (dxz + dyz)/2 − dz² is −0.01, with z along the axis of Vzz. These counts move charge from anions to cations, so they compare only between sites with like neighbours, and to about 0.03 electron. A positive imbalance makes Vzz more positive, but uneven p orbitals, which aren't counted, often outweigh it.", "The isomer shift is against a source in Pt, from the density at the nucleus by a straight line that is fitted to the measured shifts of 12 sites. It misses those by nearly a fifth of their range, so the shift isn't given as a value."]}, "run_times": {"this_property": ["r²SCAN single point with electric field gradients (11 atoms, 480 k-points): 35 s on 16 vCPUs (Intel Xeon).", "r²SCAN single point with electric field gradients on a coarser k-mesh as a check (11 atoms, 240 k-points): 3.0 min on 4 vCPUs (Intel Xeon).", "r²SCAN single point (11 atoms, 240 k-points): 25 s on 16 vCPUs (AMD EPYC).", "Together these used 28 vCPU-minutes."]}}